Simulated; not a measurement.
{"formula": "Ba(VO)2(AsO4)2", "space_group": "Cc", "property": "orbital make-up of the electronic states", "method": {"name": "r²SCAN+U (U = 1 eV on V), with Löwdin's projections of the states", "program": "our DFT code", "known_error": "In our tests on eleven compounds of Cr to Ni, VASP's U, which acts on other orbitals than our DFT code's, gave the d states 1 to 9 points more of the valence edge, in one made the lowest empty state another band's, and moved the d states' centre up by up to 0.4 eV and the anion's p down by up to 0.6 in the five where those were compared, while another choice of orbitals often changes a share by 10 to 60% of itself."}, "notes": ["Our DFT code projects the states on free atoms' orbitals, made orthogonal by Löwdin's method, and our own script averages over energy, so counts and shares are approximate.", "A shell's centre is the mean energy of the middle 80% of its filled states, over all its element's atoms, and its marks are the means around their 10% and 90% points. Its count includes its share of the bonds, so a formally empty shell has one too.", "What a shell has below the lowest energy that is counted, as in the 2s bands of N, O and F, is left out, so its count can be short.", "Energies are from the valence-band top, and states are counted down to −12 eV, or −17 for Ba 5p and As 4s. A shell may have gaps between its marks, so its centre is a mean and needn't be a level. Weight in a distant band can pull a mark far out, and the centre too.", "The U lowers the filled states of the shell that it acts on and raises the empty ones, so these figures depend on its size.", "The shares of the highest filled and the lowest empty state are means over any states that are degenerate with them. Those within 0.3 eV can differ, since a flatter band nearby can outweigh that state.", "The rest of the states lies in shells that aren't named, such as most elements' outer s, or in no orbital, as between the atoms. Most metals' empty p shells aren't projected on, so their neighbours' counts and shares take in part of that weight.", "The empty d shell of Ba is projected on for the shares, and not for the counts.", "The d shell of Ba is wide enough to take in part of the neighbours' states, so its weight in the filled states can be too high.", "These states are calculated without spin–orbit coupling, which would split Ba 5p.", "The remaining notes are on the crystal's structure and ground state.", "r²SCAN+U can choose the wrong magnetic order, or give one to a crystal that really has none.", "A U can give moments to a compound with one d electron that really has none, as it does the metal SrVO₃, and VO₂, whose ions really pair."], "caution": "The crystal's structure or ground state is in some doubt; see the notes after the results.", "structure": {"cell": {"a": 25.945, "b": 4.662, "c": 18.251, "beta": 134.56}, "sites": [["Ba", "4a", 0, 0.1335, 0], ["Ba", "4a", 0.2438, 0.3208, 0.4992], ["V", "4a", 0.0476, 0.4675, 0.3746], ["V", "4a", 0.1746, 0.2727, 0.725], ["V", "4a", 0.3253, 0.2184, 0.7733], ["V", "4a", 0.4473, 0.0202, 0.1205], ["As", "4a", 0.0768, 0.0104, 0.269], ["As", "4a", 0.1921, 0.2261, 0.1104], ["As", "4a", 0.3073, 0.2804, 0.3842], ["As", "4a", 0.4206, 0.4694, 0.2274], ["O", "4a", 0.0149, 0.1886, 0.1581], ["O", "4a", 0.0371, 0.3, 0.7583], ["O", "4a", 0.0423, 0.3297, 0.4492], ["O", "4a", 0.0978, 0.4279, 0.6455], ["O", "4a", 0.1056, 0.2013, 0.3715], ["O", "4a", 0.1415, 0.0454, 0.1206], ["O", "4a", 0.1472, 0.337, 0.9897], ["O", "4a", 0.1552, 0.0579, 0.803], ["O", "4a", 0.2238, 0.4722, 0.6853], ["O", "4a", 0.2376, 0.4763, 0.3488], ["O", "4a", 0.2602, 0.0214, 0.1437], ["O", "4a", 0.2755, 0.023, 0.8107], ["O", "4a", 0.3457, 0.4458, 0.7015], ["O", "4a", 0.352, 0.1868, 0.5059], ["O", "4a", 0.3581, 0.4639, 0.3752], ["O", "4a", 0.3867, 0.2806, 0.1224], ["O", "4a", 0.4005, 0.0526, 0.8518], ["O", "4a", 0.4541, 0.1629, 0.048], ["O", "4a", 0.4587, 0.215, 0.7369], ["O", "4a", 0.484, 0.3018, 0.3401]], "relaxed_in": "r²SCAN+U (U = 1 eV on V)", "starting_structure": "a calculated one from the Materials Project"}, "values": {"filled_shells": {"Ba 5p": {"electrons_per_atom": 5.9, "centre_eV": -11.42, "lower_mark_eV": -12.0, "upper_mark_eV": -9.7}, "V 3d": {"electrons_per_atom": 3.0, "centre_eV": -3.02, "lower_mark_eV": -5.8, "upper_mark_eV": 0.0}, "As 4s": {"electrons_per_atom": 0.5, "centre_eV": -9.76, "lower_mark_eV": -10.3, "upper_mark_eV": -8.7}, "As 4p": {"electrons_per_atom": 1.2, "centre_eV": -6.16, "lower_mark_eV": -7.0, "upper_mark_eV": -3.9}, "O 2p": {"electrons_per_atom": 4.9, "centre_eV": -3.71, "lower_mark_eV": -6.9, "upper_mark_eV": -2.0}}, "shares_within_0.3_eV_of_the_valence_band_top_percent": {"V 3d": 73, "O 2p": 23, "As 4p": 1, "the rest": 2}, "shares_within_0.3_eV_of_the_conduction_band_bottom_percent": {"V 3d": 66, "O 2p": 24, "As 4s": 3, "As 4p": 1, "Ba 5d": 1, "the rest": 4}, "shares_of_the_highest_filled_state_percent": {"V 3d": 74, "O 2p": 23, "As 4p": 1, "the rest": 2}, "shares_of_the_lowest_empty_state_percent": {"V 3d": 63, "O 2p": 23, "As 4s": 6, "As 4p": 1, "the rest": 6}}, "ground_state": {"method": "r²SCAN+U", "program": "our DFT code", "energy_above_hull_meV_per_atom": 6, "magnetic_order": "antiferromagnetic", "kind_of_order_is_decided_in_this_method": false}, "notes_on_the_results": {"notes": ["The highest energy at which Ba 5p holds most of the states is −10.92 eV, and the next band begins 0.70 eV above that.", "The remaining notes are on the crystal's structure and ground state.", "The magnetic order is undecided, since the lowest states are too close to rank with confidence.", "The gap depends on the order: in r²SCAN+U and on the same k-points, another state, with a net moment of 0.5 μB per formula unit, has a gap that is 0.14 eV narrower.", "The electrons with a U may settle in several states, and this is the lowest that a search found in this cell."]}, "run_times": {"this_property": ["Our DFT code, r²SCAN+U single point with density of states, 2 runs (60 atoms, 6×6×6 k-mesh, 12×12×12 k-mesh for the density of states, spin-polarised): 56 min to 4.1 h each on 32 vCPUs.", "Of these, the runs added for the analysis of the shells (methods run: r²SCAN+U) used 132 vCPU-hours.", "Of these, the runs added for the analysis of the band edges (methods run: r²SCAN+U) used 30 vCPU-hours.", "A calculation may also rest on runs that weren't added for it."]}}